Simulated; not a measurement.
{"formula": "K3CeV2O8", "space_group": "P-3m1", "property": "magnetic ordering temperature, exchange couplings and magnons", "method": {"name": "r²SCAN+U (U = 1 eV on Ce and 1 eV on V) fit to collinear orders' energies, with a classical Monte Carlo", "program": "The DFT code and UppASD 6.0.2", "known_error": "Our tests had too few crystals with such spins to give its error."}, "notes": ["These values belong to the calculated collinear order, which may well not be the real one, and another order would have others.", "The couplings are from the energies of collinear orders, with the relaxed crystal held. 6 runs were made, in cells of up to 28 atoms. The k-meshes have 45 to 50 points.", "The remaining notes are on the crystal's structure and ground state.", "In our tests on UO₂, CeO₂ and CeF₃, the gap in r²SCAN+U was about 1 to 3 eV too narrow (against the measured gaps in Chen and Kaltsoyannis, J. Phys. Chem. C 126, 11426, 2022; Lukens et al., Chemical Science, 2023; and Itoh et al., Journal of Luminescence, 2009).", "r²SCAN+U can choose the wrong magnetic order, or give one to a crystal that really has none."], "caution": "Some of these results are doubtful; see the notes after them.", "structure": {"cell": {"a": 6.046, "c": 7.626}, "sites": [["K", "1a", 0, 0, 0], ["K", "2d", "1/3", "2/3", 0.3175], ["Ce", "1b", 0, 0, 0.5], ["V", "2d", "1/3", "2/3", 0.7699], ["O", "2d", "1/3", "2/3", 0.9857], ["O", "6i", 0.1784, 0.8216, 0.6886]], "relaxed_in": "r²SCAN+U (U = 1 eV on Ce and 1 eV on V)", "starting_structure": "a calculated one from the Alexandria database"}, "values": {"curie_temperature_K": null}, "ground_state": {"method": "r²SCAN+U", "program": "dft", "energy_above_hull_meV_per_atom": 37, "magnetic_order": "ferromagnetic", "kind_of_order_is_decided_in_this_method": false}, "notes_on_the_results": {"notes": ["Because of the f moments of Ce, none of the figures below is given as a value.", "They are fitted to E = −Σ J e·e over pairs of unit vectors, so a positive J favours parallel spins. There are 2 couplings, out to 7.6 Å, which take in those of longer bonds. The fit misses the energies by 0.00 meV per spin, where those energies span 0.00 meV per spin. The spins are Ce 1.0 μB, by the orders' net moments. Spin–orbit coupling is left out, and the functional describes the f moments of Ce badly, so what follows may be far from the truth.", "No coupling reaches 0.01 meV, so its spins are as good as free, and there are no values.", "The remaining notes are on the crystal's structure and ground state.", "The crystal lies 37 meV per atom above another structure of this formula, one built by analogy with a form of K₃NdV₂O₈, in space group P2_1/m.", "The magnetic order is undecided, since the lowest states are too close to rank with confidence."]}, "run_times": {"this_property": ["r²SCAN+U single point, 6 runs (28 atoms, spin-polarised): from 11 s (50 k-points) to 48 s (48 k-points) on 16 vCPUs, summing to 3.1 min."]}}